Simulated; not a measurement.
{"material": "amorphous In₀.₈Nb₀.₂O₁.₇ on 4H-SiC", "family": "amorphous insulators on GaN and silicon carbide", "design": {"channel": "4H-SiC", "host": "In", "guest": "Nb", "share": 0.2, "nitrogen": 0}, "what": "one periodic stack of amorphous In₀.₈Nb₀.₂O₁.₇ and 4H-SiC(0001), with two interfaces", "formula": "In32Nb8C120H24O80Si120", "method": "Quenched from the melt with the learned potential PET-MAD, and partly relaxed in r²SCAN with the channel's inner planes held. The barriers use this stack's line-up, HSE06 edges for the channel, and dielectric-dependent PBE0 edges for the vibrating glass. The channel is two mirrored halves, whose backs are capped with hydrogen and face each other across a gap.", "check_against_measurements": {"summary": "Barriers for holes were compared with 18 photoemission values from three groups, mostly of simple oxides on GaN. A change of insulator within one group's values was 0.63 eV off, against 1.03 eV for predicting no change, but among the metal oxides alone it was hardly better than predicting no change. Barriers for electrons failed the same check (1.6 eV off, no better than no change), and oxynitrides, the interface's own dipole and the other properties are unchecked.", "properties": {"barrier for holes": {"bar": "missed, with an error in a change of 0.63 eV, where 0.5 was allowed and predicting no change gives 1.03", "least_change_taken_as_resolved": "0.65 eV"}}, "failed": {"barrier for electrons": "an error in a change of 1.63 eV, against a bar of 0.50 and 1.60 for predicting no change"}}, "known_limit": "Against 12 measured cases on GaN and SiC, ten of this method's conduction edges were within about 0.8 eV, as often high as low. MgO's was about 3 eV too low, and that of an oxide of Al and Ti 1.5 eV too high. So a change in the barrier for electrons between insulators was no better than predicting none.", "caveats": ["By our own rule, a cell is partly crystallised if its cations' strongest Bragg peak is over half a perfect crystal's. Glassy ones have 0.15 to 0.4 of it, and some lie between.", "The hybrid's gaps of these glasses can miss those of real films by about 2 eV either way. Silica's is 9.9 eV against a measured 8.9 (Afanas'ev and Stesmans, 2000), and MgO's barriers on GaN are 2.3 eV for holes and 0.1 for electrons, against a measured 1.2 and 2.8 (Supardan and colleagues, 2019)."], "quench_ps": 13.8, "partly_crystallised": false, "strongest_bragg_peak_of_the_cations": 0.5, "barriers_ev": {"electrons": -2.241, "holes": 2.604}, "r2scan_gap_at_one_k_point_ev": 0.379, "largest_force_left_ev_angstrom": 0.094, "structure_from_learned_potential": {"lattice_angstrom": [[9.228, 5.328, 0.0], [-9.228, 5.328, 0.0], [0.0, 0.0, 46.55]], "sites_fractional": [["Si", 0.0011, 0.5036, 0.588], ["Si", 0.1657, 0.8319, 0.5882], ["Si", 0.0018, 0.0051, 0.5892], ["Si", 0.1644, 0.3385, 0.5889], ["Si", 0.3367, 0.6698, 0.5898], ["Si", 0.3316, 0.1723, 0.5884], ["Si", 0.5061, 0.5053, 0.5889], ["Si", 0.6706, 0.8395, 0.5893], ["Si", 0.5022, 0.0005, 0.5904], ["Si", 0.6646, 0.3321, 0.5884], ["Si", 0.8356, 0.6715, 0.5885], ["Si", 0.8366, 0.1732, 0.5896], ["C", 0.1692, 0.6683, 0.5749], ["C", 0.3348, 0.0031, 0.5767], ["C", 0.1668, 0.1721, 0.5751], ["C", 0.3363, 0.5026, 0.576], ["C", 0.5019, 0.8366, 0.5757], ["C", 0.5003, 0.3357, 0.5747], ["C", 0.6695, 0.6715, 0.5752], ["C", 0.8361, 0.0063, 0.5755], ["C", 0.6668, 0.1666, 0.5758], ["C", 0.8322, 0.5017, 0.5754], ["C", 0.0018, 0.8369, 0.575], ["C", 0.0001, 0.3371, 0.5746], ["Si", 0.1672, 0.6668, 0.5347], ["Si", 0.3339, 0.0006, 0.5353], ["Si", 0.1666, 0.1677, 0.5348], ["Si", 0.3339, 0.5004, 0.5352], ["Si", 0.5003, 0.8341, 0.5352], ["Si", 0.4999, 0.3338, 0.5346], ["Si", 0.667, 0.6675, 0.5348], ["Si", 0.8338, 0.0014, 0.5351], ["Si", 0.6665, 0.166, 0.5351], ["Si", 0.8329, 0.5002, 0.5348], ["Si", 0.0001, 0.8339, 0.5347], ["Si", 0.9999, 0.3336, 0.5346], ["C", 0.1667, 0.5, 0.5212], ["C", 0.3333, 0.8333, 0.5212], ["C", 0.1667, 1.0, 0.5212], ["C", 0.3333, 0.3333, 0.5212], ["C", 0.5, 0.6667, 0.5212], ["C", 0.5, 0.1667, 0.5212], ["C", 0.6667, 0.5, 0.5212], ["C", 0.8333, 0.8333, 0.5212], ["C", 0.6667, 1.0, 0.5212], ["C", 0.8333, 0.3333, 0.5212], ["C", 0.0, 0.6667, 0.5212], ["C", 0.0, 0.1667, 0.5212], ["Si", 0.1667, 0.5, 0.4805], ["Si", 0.3333, 0.8333, 0.4805], ["Si", 0.1667, 1.0, 0.4805], ["Si", 0.3333, 0.3333, 0.4805], ["Si", 0.5, 0.6667, 0.4805], ["Si", 0.5, 0.1667, 0.4805], ["Si", 0.6667, 0.5, 0.4805], ["Si", 0.8333, 0.8333, 0.4805], ["Si", 0.6667, 1.0, 0.4805], ["Si", 0.8333, 0.3333, 0.4805], ["Si", 0.0, 0.6667, 0.4805], ["Si", 0.0, 0.1667, 0.4805], ["C", 0.1667, 0.6667, 0.467], ["C", 0.3333, 0.0, 0.467], ["C", 0.1667, 0.1667, 0.467], ["C", 0.3333, 0.5, 0.467], ["C", 0.5, 0.8333, 0.467], ["C", 0.5, 0.3333, 0.467], ["C", 0.6667, 0.6667, 0.467], ["C", 0.8333, 0.0, 0.467], ["C", 0.6667, 0.1667, 0.467], ["C", 0.8333, 0.5, 0.467], ["C", 0.0, 0.8333, 0.467], ["C", 0.0, 0.3333, 0.467], ["Si", 0.1667, 0.6667, 0.4264], ["Si", 0.3333, 0.0, 0.4264], ["Si", 0.1667, 0.1667, 0.4264], ["Si", 0.3333, 0.5, 0.4264], ["Si", 0.5, 0.8333, 0.4264], ["Si", 0.5, 0.3333, 0.4264], ["Si", 0.6667, 0.6667, 0.4264], ["Si", 0.8333, 0.0, 0.4264], ["Si", 0.6667, 0.1667, 0.4264], ["Si", 0.8333, 0.5, 0.4264], ["Si", 0.0, 0.8333, 0.4264], ["Si", 0.0, 0.3333, 0.4264], ["C", 1.0, 0.5, 0.413], ["C", 0.1667, 0.8333, 0.413], ["C", 0.0, 0.0, 0.413], ["C", 0.1667, 0.3333, 0.413], ["C", 0.3333, 0.6667, 0.413], ["C", 0.3333, 0.1667, 0.413], ["C", 0.5, 0.5, 0.413], ["C", 0.6667, 0.8333, 0.413], ["C", 0.5, 1.0, 0.413], ["C", 0.6667, 0.3333, 0.413], ["C", 0.8333, 0.6667, 0.413], ["C", 0.8333, 0.1667, 0.413], ["Si", 1.0, 0.5, 0.3723], ["Si", 0.1667, 0.8333, 0.3723], ["Si", 0.0, 0.0, 0.3723], ["Si", 0.1667, 0.3333, 0.3723], ["Si", 0.3333, 0.6667, 0.3723], ["Si", 0.3333, 0.1667, 0.3723], ["Si", 0.5, 0.5, 0.3723], ["Si", 0.6667, 0.8333, 0.3723], ["Si", 0.5, 1.0, 0.3723], ["Si", 0.6667, 0.3333, 0.3723], ["Si", 0.8333, 0.6667, 0.3723], ["Si", 0.8333, 0.1667, 0.3723], ["C", 0.1667, 0.6667, 0.3588], ["C", 0.3333, 0.0, 0.3588], ["C", 0.1667, 0.1667, 0.3588], ["C", 0.3333, 0.5, 0.3588], ["C", 0.5, 0.8333, 0.3588], ["C", 0.5, 0.3333, 0.3588], ["C", 0.6667, 0.6667, 0.3588], ["C", 0.8333, 0.0, 0.3588], ["C", 0.6667, 0.1667, 0.3588], ["C", 0.8333, 0.5, 0.3588], ["C", 0.0, 0.8333, 0.3588], ["C", 0.0, 0.3333, 0.3588], ["H", 0.1667, 0.6667, 0.3358], ["H", 0.3333, 0.0, 0.3358], ["H", 0.1667, 0.1667, 0.3358], ["H", 0.3333, 0.5, 0.3358], ["H", 0.5, 0.8333, 0.3358], ["H", 0.5, 0.3333, 0.3358], ["H", 0.6667, 0.6667, 0.3358], ["H", 0.8333, 0.0, 0.3358], ["H", 0.6667, 0.1667, 0.3358], ["H", 0.8333, 0.5, 0.3358], ["H", 0.0, 0.8333, 0.3358], ["H", 0.0, 0.3333, 0.3358], ["Si", 0.9959, 0.5018, 0.9994], ["Si", 0.1682, 0.833, 0.9985], ["Si", 0.0007, 0.0033, 0.9994], ["Si", 0.1651, 0.3324, 0.9988], ["Si", 0.3296, 0.6613, 0.0006], ["Si", 0.3319, 0.1648, 0.0], ["Si", 0.499, 0.5025, 0.9997], ["Si", 0.668, 0.8361, 0.999], ["Si", 0.497, 0.9977, 0.9999], ["Si", 0.6652, 0.3366, 0.0012], ["Si", 0.8344, 0.67, 0.0005], ["Si", 0.8304, 0.1698, 0.9994], ["C", 0.1644, 0.6667, 0.0133], ["C", 0.3322, 0.9985, 0.0135], ["C", 0.1657, 0.1665, 0.0136], ["C", 0.3318, 0.4976, 0.014], ["C", 0.4994, 0.8324, 0.0131], ["C", 0.4981, 0.3348, 0.0135], ["C", 0.6665, 0.669, 0.0131], ["C", 0.8334, 0.0031, 0.0129], ["C", 0.6632, 0.1671, 0.0133], ["C", 0.8312, 0.5022, 0.0144], ["C", 0.0023, 0.8364, 0.0128], ["C", 0.9986, 0.335, 0.0126], ["Si", 0.1661, 0.6667, 0.0537], ["Si", 0.3328, 0.9994, 0.0538], ["Si", 0.1664, 0.1667, 0.0538], ["Si", 0.3329, 0.4991, 0.054], ["Si", 0.5001, 0.8332, 0.0537], ["Si", 0.4994, 0.3337, 0.0539], ["Si", 0.6664, 0.6671, 0.0538], ["Si", 0.8335, 0.0007, 0.0536], ["Si", 0.666, 0.1665, 0.0539], ["Si", 0.8331, 0.5005, 0.0543], ["Si", 0.001, 0.8342, 0.0536], ["Si", 0.0001, 0.3338, 0.0534], ["C", 0.1667, 0.5, 0.0675], ["C", 0.3333, 0.8333, 0.0675], ["C", 0.1667, 1.0, 0.0675], ["C", 0.3333, 0.3333, 0.0675], ["C", 0.5, 0.6667, 0.0675], ["C", 0.5, 0.1667, 0.0675], ["C", 0.6667, 0.5, 0.0675], ["C", 0.8333, 0.8333, 0.0675], ["C", 0.6667, 1.0, 0.0675], ["C", 0.8333, 0.3333, 0.0675], ["C", 0.0, 0.6667, 0.0675], ["C", 0.0, 0.1667, 0.0675], ["Si", 0.1667, 0.5, 0.1082], ["Si", 0.3333, 0.8333, 0.1082], ["Si", 0.1667, 1.0, 0.1082], ["Si", 0.3333, 0.3333, 0.1082], ["Si", 0.5, 0.6667, 0.1082], ["Si", 0.5, 0.1667, 0.1082], ["Si", 0.6667, 0.5, 0.1082], ["Si", 0.8333, 0.8333, 0.1082], ["Si", 0.6667, 1.0, 0.1082], ["Si", 0.8333, 0.3333, 0.1082], ["Si", 0.0, 0.6667, 0.1082], ["Si", 0.0, 0.1667, 0.1082], ["C", 0.1667, 0.6667, 0.1217], ["C", 0.3333, 0.0, 0.1217], ["C", 0.1667, 0.1667, 0.1217], ["C", 0.3333, 0.5, 0.1217], ["C", 0.5, 0.8333, 0.1217], ["C", 0.5, 0.3333, 0.1217], ["C", 0.6667, 0.6667, 0.1217], ["C", 0.8333, 0.0, 0.1217], ["C", 0.6667, 0.1667, 0.1217], ["C", 0.8333, 0.5, 0.1217], ["C", 0.0, 0.8333, 0.1217], ["C", 0.0, 0.3333, 0.1217], ["Si", 0.1667, 0.6667, 0.1623], ["Si", 0.3333, 0.0, 0.1623], ["Si", 0.1667, 0.1667, 0.1623], ["Si", 0.3333, 0.5, 0.1623], ["Si", 0.5, 0.8333, 0.1623], ["Si", 0.5, 0.3333, 0.1623], ["Si", 0.6667, 0.6667, 0.1623], ["Si", 0.8333, 0.0, 0.1623], ["Si", 0.6667, 0.1667, 0.1623], ["Si", 0.8333, 0.5, 0.1623], ["Si", 0.0, 0.8333, 0.1623], ["Si", 0.0, 0.3333, 0.1623], ["C", 1.0, 0.5, 0.1757], ["C", 0.1667, 0.8333, 0.1757], ["C", 0.0, 0.0, 0.1757], ["C", 0.1667, 0.3333, 0.1757], ["C", 0.3333, 0.6667, 0.1757], ["C", 0.3333, 0.1667, 0.1757], ["C", 0.5, 0.5, 0.1757], ["C", 0.6667, 0.8333, 0.1757], ["C", 0.5, 1.0, 0.1757], ["C", 0.6667, 0.3333, 0.1757], ["C", 0.8333, 0.6667, 0.1757], ["C", 0.8333, 0.1667, 0.1757], ["Si", 1.0, 0.5, 0.2164], ["Si", 0.1667, 0.8333, 0.2164], ["Si", 0.0, 0.0, 0.2164], ["Si", 0.1667, 0.3333, 0.2164], ["Si", 0.3333, 0.6667, 0.2164], ["Si", 0.3333, 0.1667, 0.2164], ["Si", 0.5, 0.5, 0.2164], ["Si", 0.6667, 0.8333, 0.2164], ["Si", 0.5, 1.0, 0.2164], ["Si", 0.6667, 0.3333, 0.2164], ["Si", 0.8333, 0.6667, 0.2164], ["Si", 0.8333, 0.1667, 0.2164], ["C", 0.1667, 0.6667, 0.2299], ["C", 0.3333, 0.0, 0.2299], ["C", 0.1667, 0.1667, 0.2299], ["C", 0.3333, 0.5, 0.2299], ["C", 0.5, 0.8333, 0.2299], ["C", 0.5, 0.3333, 0.2299], ["C", 0.6667, 0.6667, 0.2299], ["C", 0.8333, 0.0, 0.2299], ["C", 0.6667, 0.1667, 0.2299], ["C", 0.8333, 0.5, 0.2299], ["C", 0.0, 0.8333, 0.2299], ["C", 0.0, 0.3333, 0.2299], ["H", 0.1667, 0.6667, 0.2529], ["H", 0.3333, 0.0, 0.2529], ["H", 0.1667, 0.1667, 0.2529], ["H", 0.3333, 0.5, 0.2529], ["H", 0.5, 0.8333, 0.2529], ["H", 0.5, 0.3333, 0.2529], ["H", 0.6667, 0.6667, 0.2529], ["H", 0.8333, 0.0, 0.2529], ["H", 0.6667, 0.1667, 0.2529], ["H", 0.8333, 0.5, 0.2529], ["H", 0.0, 0.8333, 0.2529], ["H", 0.0, 0.3333, 0.2529], ["O", 0.8047, 0.3569, 0.9131], ["In", 0.022, 0.8653, 0.6493], ["In", 0.5355, 0.8612, 0.8768], ["Nb", 0.1341, 0.367, 0.8863], ["In", 0.246, 0.7385, 0.6546], ["O", 0.5035, 0.9972, 0.6266], ["O", 0.7491, 0.978, 0.8569], ["O", 0.9702, 0.5055, 0.9652], ["O", 0.7055, 0.5544, 0.7186], ["O", 0.8175, 0.8824, 0.7331], ["O", 0.5193, 0.5048, 0.6242], ["In", 0.33, 0.3657, 0.6465], ["O", 0.0514, 0.5316, 0.7365], ["O", 0.015, 0.0136, 0.8377], ["Nb", 0.8138, 0.7523, 0.7033], ["In", 0.4991, 0.8935, 0.8025], ["In", 0.5592, 0.2805, 0.7723], ["O", 0.3255, 0.4256, 0.6872], ["O", 0.8128, 0.1671, 0.9644], ["Nb", 0.4789, 0.5221, 0.8476], ["O", 0.7608, 0.6799, 0.7843], ["O", 0.6796, 0.8432, 0.9638], ["O", 0.6764, 0.7328, 0.6787], ["O", 0.1632, 0.0055, 0.9038], ["O", 0.0523, 0.0706, 0.7838], ["In", 0.9409, 0.3483, 0.7682], ["O", 0.0558, 0.2724, 0.7385], ["O", 0.3219, 0.6449, 0.9663], ["O", 0.895, 0.683, 0.8516], ["O", 0.1511, 0.3411, 0.7984], ["O", 0.3445, 0.6753, 0.6243], ["Nb", 0.5762, 0.2351, 0.8384], ["O", 0.7513, 0.3322, 0.7483], ["In", 0.5537, 0.6406, 0.7676], ["O", 0.6774, 0.0379, 0.9121], ["O", 0.0091, 0.0101, 0.6236], ["O", 0.4791, 0.5615, 0.8097], ["O", 0.4124, 0.7695, 0.8392], ["O", 0.3443, 0.1782, 0.7889], ["O", 0.0133, 0.5182, 0.7998], ["In", 0.6295, 0.169, 0.9382], ["O", 0.4773, 0.7292, 0.9129], ["Nb", 0.9588, 0.354, 0.6529], ["In", 0.3341, 0.3201, 0.9427], ["In", 0.2321, 0.2531, 0.7624], ["O", 0.5202, 0.3329, 0.6722], ["O", 0.2789, 0.4688, 0.8524], ["O", 0.6783, 0.3906, 0.8086], ["O", 0.9965, 0.0015, 0.9637], ["In", 0.3559, 0.7994, 0.9388], ["O", 0.3071, 0.7143, 0.7854], ["O", 0.5144, 0.3694, 0.8536], ["Nb", 0.8256, 0.509, 0.9385], ["In", 0.2251, 0.5654, 0.8176], ["O", 0.681, 0.5305, 0.9196], ["O", 0.0084, 0.2712, 0.8509], ["O", 0.8449, 0.16, 0.7968], ["In", 0.6025, 0.8762, 0.6593], ["O", 0.4727, 0.4159, 0.7563], ["O", 0.1543, 0.3459, 0.6242], ["O", 0.6529, 0.3204, 0.6234], ["O", 0.99, 0.9459, 0.6894], ["In", 0.0273, 0.8596, 0.9363], ["Nb", 0.3409, 0.0501, 0.8896], ["In", 0.1911, 0.0142, 0.8147], ["In", 0.6224, 0.6792, 0.9323], ["O", 0.9041, 0.6639, 0.6783], ["O", 0.1547, 0.8156, 0.6233], ["O", 0.3449, 0.8819, 0.8992], ["O", 0.6713, 0.3451, 0.9657], ["O", 0.1662, 0.3243, 0.9643], ["O", 0.5447, 0.1086, 0.8055], ["O", 0.9771, 0.6628, 0.9156], ["In", 0.8689, 0.5979, 0.8098], ["O", 0.0253, 0.7959, 0.7346], ["O", 0.405, 0.6195, 0.7333], ["O", 0.0065, 0.2511, 0.6784], ["O", 0.6841, 0.8484, 0.6235], ["O", 0.3352, 0.1599, 0.9654], ["O", 0.3387, 0.0905, 0.8487], ["In", 0.4991, 0.8528, 0.7254], ["O", 0.2908, 0.1825, 0.7246], ["O", 0.3281, 0.184, 0.624], ["O", 0.1756, 0.8329, 0.9629], ["O", 0.2999, 0.3831, 0.9037], ["In", 0.9109, 0.0896, 0.7089], ["O", 0.3327, 0.8999, 0.7369], ["In", 0.9313, 0.8622, 0.768], ["O", 0.8434, 0.8582, 0.9124], ["In", 0.8623, 0.4859, 0.7132], ["O", 0.9823, 0.2075, 0.9052], ["O", 0.84, 0.6744, 0.9652], ["O", 0.0722, 0.8114, 0.795], ["In", 0.2087, 0.9702, 0.7125], ["O", 0.5, 0.5057, 0.9643], ["In", 0.7949, 0.1758, 0.8774], ["In", 0.848, 0.0337, 0.9367], ["O", 0.0941, 0.514, 0.887], ["O", 0.6902, 0.0015, 0.6981], ["O", 0.9998, 0.5012, 0.623], ["In", 0.2014, 0.4868, 0.7113], ["O", 0.5986, 0.8606, 0.7675], ["O", 0.4923, 0.9907, 0.9643], ["O", 0.5623, 0.0917, 0.865], ["O", 0.4698, 0.1931, 0.9133], ["In", 0.7112, 0.5009, 0.65], ["In", 0.4688, 0.3952, 0.7114], ["In", 0.459, 0.136, 0.6502], ["O", 0.8138, 0.3708, 0.674], ["In", 0.1575, 0.7329, 0.7608], ["O", 0.7777, 0.3415, 0.8546], ["In", 0.9078, 0.5336, 0.8782], ["In", 0.8503, 0.853, 0.8663], ["O", 0.6195, 0.6825, 0.8661], ["Nb", 0.9949, 0.1678, 0.8165], ["O", 0.1157, 0.5368, 0.6747], ["O", 0.8425, 0.6769, 0.6237], ["O", 0.2606, 0.9555, 0.6702], ["O", 0.8494, 0.2003, 0.6248], ["O", 0.4165, 0.7973, 0.6826]]}, "structure_after_r2scan": {"lattice_angstrom": [[9.228, 5.328, 0.0], [-9.228, 5.328, 0.0], [0.0, 0.0, 46.55]], "sites_fractional": [["Si", 0.0002, 0.5004, 0.588], ["Si", 0.1651, 0.8291, 0.5881], ["Si", 0.0015, 0.0026, 0.589], ["Si", 0.1631, 0.3353, 0.5886], ["Si", 0.3375, 0.6676, 0.5897], ["Si", 0.331, 0.1689, 0.5881], ["Si", 0.5055, 0.5019, 0.5888], ["Si", 0.6707, 0.8365, 0.5891], ["Si", 0.5015, 0.9969, 0.5899], ["Si", 0.6635, 0.3282, 0.5879], ["Si", 0.8342, 0.668, 0.5881], ["Si", 0.8353, 0.169, 0.5887], ["C", 0.169, 0.6656, 0.5752], ["C", 0.3339, 0.0002, 0.5767], ["C", 0.1663, 0.1697, 0.5752], ["C", 0.3355, 0.4999, 0.5762], ["C", 0.502, 0.8336, 0.5756], ["C", 0.4997, 0.3329, 0.5747], ["C", 0.6686, 0.6686, 0.5752], ["C", 0.8357, 0.003, 0.5754], ["C", 0.666, 0.1635, 0.5755], ["C", 0.8317, 0.4988, 0.5755], ["C", 0.0011, 0.8343, 0.5751], ["C", 0.9993, 0.3346, 0.5745], ["Si", 0.1672, 0.6663, 0.5347], ["Si", 0.3337, 0.0001, 0.5351], ["Si", 0.1665, 0.1674, 0.5347], ["Si", 0.3338, 0.4999, 0.5351], ["Si", 0.5005, 0.8336, 0.535], ["Si", 0.4997, 0.3334, 0.5345], ["Si", 0.6667, 0.6669, 0.5347], ["Si", 0.8338, 0.0007, 0.5349], ["Si", 0.6664, 0.1655, 0.5348], ["Si", 0.8329, 0.4997, 0.5347], ["Si", 0.9999, 0.8335, 0.5346], ["Si", 0.9998, 0.3332, 0.5344], ["C", 0.1667, 0.5, 0.5212], ["C", 0.3333, 0.8333, 0.5212], ["C", 0.1667, 1.0, 0.5212], ["C", 0.3333, 0.3333, 0.5212], ["C", 0.5, 0.6667, 0.5212], ["C", 0.5, 0.1667, 0.5212], ["C", 0.6667, 0.5, 0.5212], ["C", 0.8333, 0.8333, 0.5212], ["C", 0.6667, 1.0, 0.5212], ["C", 0.8333, 0.3333, 0.5212], ["C", 0.0, 0.6667, 0.5212], ["C", 0.0, 0.1667, 0.5212], ["Si", 0.1667, 0.5, 0.4805], ["Si", 0.3333, 0.8333, 0.4805], ["Si", 0.1667, 1.0, 0.4805], ["Si", 0.3333, 0.3333, 0.4805], ["Si", 0.5, 0.6667, 0.4805], ["Si", 0.5, 0.1667, 0.4805], ["Si", 0.6667, 0.5, 0.4805], ["Si", 0.8333, 0.8333, 0.4805], ["Si", 0.6667, 1.0, 0.4805], ["Si", 0.8333, 0.3333, 0.4805], ["Si", 0.0, 0.6667, 0.4805], ["Si", 0.0, 0.1667, 0.4805], ["C", 0.1667, 0.6667, 0.467], ["C", 0.3333, 0.0, 0.467], ["C", 0.1667, 0.1667, 0.467], ["C", 0.3333, 0.5, 0.467], ["C", 0.5, 0.8333, 0.467], ["C", 0.5, 0.3333, 0.467], ["C", 0.6667, 0.6667, 0.467], ["C", 0.8333, 0.0, 0.467], ["C", 0.6667, 0.1667, 0.467], ["C", 0.8333, 0.5, 0.467], ["C", 0.0, 0.8333, 0.467], ["C", 0.0, 0.3333, 0.467], ["Si", 0.1667, 0.6667, 0.4264], ["Si", 0.3333, 0.0, 0.4264], ["Si", 0.1667, 0.1667, 0.4264], ["Si", 0.3333, 0.5, 0.4264], ["Si", 0.5, 0.8333, 0.4264], ["Si", 0.5, 0.3333, 0.4264], ["Si", 0.6667, 0.6667, 0.4264], ["Si", 0.8333, 0.0, 0.4264], ["Si", 0.6667, 0.1667, 0.4264], ["Si", 0.8333, 0.5, 0.4264], ["Si", 0.0, 0.8333, 0.4264], ["Si", 0.0, 0.3333, 0.4264], ["C", 1.0, 0.5, 0.413], ["C", 0.1667, 0.8333, 0.413], ["C", 0.0, 0.0, 0.413], ["C", 0.1667, 0.3333, 0.413], ["C", 0.3333, 0.6667, 0.413], ["C", 0.3333, 0.1667, 0.413], ["C", 0.5, 0.5, 0.413], ["C", 0.6667, 0.8333, 0.413], ["C", 0.5, 1.0, 0.413], ["C", 0.6667, 0.3333, 0.413], ["C", 0.8333, 0.6667, 0.413], ["C", 0.8333, 0.1667, 0.413], ["Si", 1.0, 0.5, 0.3723], ["Si", 0.1667, 0.8333, 0.3723], ["Si", 0.0, 0.0, 0.3723], ["Si", 0.1667, 0.3333, 0.3723], ["Si", 0.3333, 0.6667, 0.3723], ["Si", 0.3333, 0.1667, 0.3723], ["Si", 0.5, 0.5, 0.3723], ["Si", 0.6667, 0.8333, 0.3723], ["Si", 0.5, 1.0, 0.3723], ["Si", 0.6667, 0.3333, 0.3723], ["Si", 0.8333, 0.6667, 0.3723], ["Si", 0.8333, 0.1667, 0.3723], ["C", 0.1667, 0.6667, 0.3588], ["C", 0.3333, 0.0, 0.3588], ["C", 0.1667, 0.1667, 0.3588], ["C", 0.3333, 0.5, 0.3588], ["C", 0.5, 0.8333, 0.3588], ["C", 0.5, 0.3333, 0.3588], ["C", 0.6667, 0.6667, 0.3588], ["C", 0.8333, 0.0, 0.3588], ["C", 0.6667, 0.1667, 0.3588], ["C", 0.8333, 0.5, 0.3588], ["C", 0.0, 0.8333, 0.3588], ["C", 0.0, 0.3333, 0.3588], ["H", 0.1667, 0.6667, 0.3358], ["H", 0.3333, 0.0, 0.3358], ["H", 0.1667, 0.1667, 0.3358], ["H", 0.3333, 0.5, 0.3358], ["H", 0.5, 0.8333, 0.3358], ["H", 0.5, 0.3333, 0.3358], ["H", 0.6667, 0.6667, 0.3358], ["H", 0.8333, 0.0, 0.3358], ["H", 0.6667, 0.1667, 0.3358], ["H", 0.8333, 0.5, 0.3358], ["H", 0.0, 0.8333, 0.3358], ["H", 0.0, 0.3333, 0.3358], ["Si", 0.9964, 0.4999, 0.0002], ["Si", 0.1687, 0.8312, 0.9988], ["Si", 0.0011, 0.0008, 0.9996], ["Si", 0.1637, 0.3305, 0.9993], ["Si", 0.3292, 0.6589, 0.0007], ["Si", 0.3323, 0.1634, 1.0], ["Si", 0.4989, 0.5003, 0.0005], ["Si", 0.6678, 0.8339, 0.9994], ["Si", 0.4965, 0.9952, 0.0002], ["Si", 0.6649, 0.3337, 0.0014], ["Si", 0.8336, 0.6669, 0.0006], ["Si", 0.8302, 0.1674, 0.9996], ["C", 0.1649, 0.665, 0.0134], ["C", 0.3323, 0.9973, 0.0133], ["C", 0.1659, 0.1649, 0.0135], ["C", 0.3312, 0.4955, 0.0141], ["C", 0.4989, 0.8301, 0.013], ["C", 0.4983, 0.3328, 0.0135], ["C", 0.6667, 0.6672, 0.0131], ["C", 0.8338, 0.0013, 0.0128], ["C", 0.6631, 0.1648, 0.0132], ["C", 0.8309, 0.5, 0.0144], ["C", 0.0017, 0.8336, 0.0126], ["C", 0.9978, 0.333, 0.0127], ["Si", 0.1662, 0.6664, 0.0539], ["Si", 0.3328, 0.9992, 0.0539], ["Si", 0.1665, 0.1663, 0.0538], ["Si", 0.3327, 0.4988, 0.0542], ["Si", 0.4999, 0.8327, 0.0538], ["Si", 0.4994, 0.3332, 0.0541], ["Si", 0.6664, 0.6667, 0.054], ["Si", 0.8337, 0.0005, 0.0537], ["Si", 0.6658, 0.1661, 0.054], ["Si", 0.8328, 0.5001, 0.0544], ["Si", 0.0009, 0.8336, 0.0537], ["Si", 0.9998, 0.3333, 0.0536], ["C", 0.1667, 0.5, 0.0675], ["C", 0.3333, 0.8333, 0.0675], ["C", 0.1667, 1.0, 0.0675], ["C", 0.3333, 0.3333, 0.0675], ["C", 0.5, 0.6667, 0.0675], ["C", 0.5, 0.1667, 0.0675], ["C", 0.6667, 0.5, 0.0675], ["C", 0.8333, 0.8333, 0.0675], ["C", 0.6667, 1.0, 0.0675], ["C", 0.8333, 0.3333, 0.0675], ["C", 0.0, 0.6667, 0.0675], ["C", 0.0, 0.1667, 0.0675], ["Si", 0.1667, 0.5, 0.1082], ["Si", 0.3333, 0.8333, 0.1082], ["Si", 0.1667, 1.0, 0.1082], ["Si", 0.3333, 0.3333, 0.1082], ["Si", 0.5, 0.6667, 0.1082], ["Si", 0.5, 0.1667, 0.1082], ["Si", 0.6667, 0.5, 0.1082], ["Si", 0.8333, 0.8333, 0.1082], ["Si", 0.6667, 1.0, 0.1082], ["Si", 0.8333, 0.3333, 0.1082], ["Si", 0.0, 0.6667, 0.1082], ["Si", 0.0, 0.1667, 0.1082], ["C", 0.1667, 0.6667, 0.1217], ["C", 0.3333, 0.0, 0.1217], ["C", 0.1667, 0.1667, 0.1217], ["C", 0.3333, 0.5, 0.1217], ["C", 0.5, 0.8333, 0.1217], ["C", 0.5, 0.3333, 0.1217], ["C", 0.6667, 0.6667, 0.1217], ["C", 0.8333, 0.0, 0.1217], ["C", 0.6667, 0.1667, 0.1217], ["C", 0.8333, 0.5, 0.1217], ["C", 0.0, 0.8333, 0.1217], ["C", 0.0, 0.3333, 0.1217], ["Si", 0.1667, 0.6667, 0.1623], ["Si", 0.3333, 0.0, 0.1623], ["Si", 0.1667, 0.1667, 0.1623], ["Si", 0.3333, 0.5, 0.1623], ["Si", 0.5, 0.8333, 0.1623], ["Si", 0.5, 0.3333, 0.1623], ["Si", 0.6667, 0.6667, 0.1623], ["Si", 0.8333, 0.0, 0.1623], ["Si", 0.6667, 0.1667, 0.1623], ["Si", 0.8333, 0.5, 0.1623], ["Si", 0.0, 0.8333, 0.1623], ["Si", 0.0, 0.3333, 0.1623], ["C", 1.0, 0.5, 0.1757], ["C", 0.1667, 0.8333, 0.1757], ["C", 0.0, 0.0, 0.1757], ["C", 0.1667, 0.3333, 0.1757], ["C", 0.3333, 0.6667, 0.1757], ["C", 0.3333, 0.1667, 0.1757], ["C", 0.5, 0.5, 0.1757], ["C", 0.6667, 0.8333, 0.1757], ["C", 0.5, 1.0, 0.1757], ["C", 0.6667, 0.3333, 0.1757], ["C", 0.8333, 0.6667, 0.1757], ["C", 0.8333, 0.1667, 0.1757], ["Si", 1.0, 0.5, 0.2164], ["Si", 0.1667, 0.8333, 0.2164], ["Si", 0.0, 0.0, 0.2164], ["Si", 0.1667, 0.3333, 0.2164], ["Si", 0.3333, 0.6667, 0.2164], ["Si", 0.3333, 0.1667, 0.2164], ["Si", 0.5, 0.5, 0.2164], ["Si", 0.6667, 0.8333, 0.2164], ["Si", 0.5, 1.0, 0.2164], ["Si", 0.6667, 0.3333, 0.2164], ["Si", 0.8333, 0.6667, 0.2164], ["Si", 0.8333, 0.1667, 0.2164], ["C", 0.1667, 0.6667, 0.2299], ["C", 0.3333, 0.0, 0.2299], ["C", 0.1667, 0.1667, 0.2299], ["C", 0.3333, 0.5, 0.2299], ["C", 0.5, 0.8333, 0.2299], ["C", 0.5, 0.3333, 0.2299], ["C", 0.6667, 0.6667, 0.2299], ["C", 0.8333, 0.0, 0.2299], ["C", 0.6667, 0.1667, 0.2299], ["C", 0.8333, 0.5, 0.2299], ["C", 0.0, 0.8333, 0.2299], ["C", 0.0, 0.3333, 0.2299], ["H", 0.1667, 0.6667, 0.2529], ["H", 0.3333, 0.0, 0.2529], ["H", 0.1667, 0.1667, 0.2529], ["H", 0.3333, 0.5, 0.2529], ["H", 0.5, 0.8333, 0.2529], ["H", 0.5, 0.3333, 0.2529], ["H", 0.6667, 0.6667, 0.2529], ["H", 0.8333, 0.0, 0.2529], ["H", 0.6667, 0.1667, 0.2529], ["H", 0.8333, 0.5, 0.2529], ["H", 0.0, 0.8333, 0.2529], ["H", 0.0, 0.3333, 0.2529], ["O", 0.8067, 0.3481, 0.9129], ["In", 0.0133, 0.8549, 0.6476], ["In", 0.544, 0.8498, 0.8774], ["Nb", 0.1357, 0.3557, 0.8861], ["In", 0.2371, 0.7248, 0.6541], ["O", 0.5019, 0.9893, 0.6261], ["O", 0.7602, 0.9686, 0.8573], ["O", 0.9714, 0.5026, 0.9656], ["O", 0.7029, 0.5335, 0.719], ["O", 0.8133, 0.8606, 0.7323], ["O", 0.5188, 0.4994, 0.6244], ["In", 0.3281, 0.358, 0.6453], ["O", 0.0424, 0.5047, 0.7359], ["O", 0.0135, 0.9896, 0.8375], ["Nb", 0.8071, 0.7294, 0.7025], ["In", 0.5033, 0.872, 0.803], ["In", 0.553, 0.2493, 0.7714], ["O", 0.3243, 0.4076, 0.6869], ["O", 0.813, 0.1632, 0.9643], ["Nb", 0.4795, 0.5112, 0.8464], ["O", 0.7552, 0.6572, 0.7839], ["O", 0.68, 0.8397, 0.964], ["O", 0.6671, 0.7087, 0.6785], ["O", 0.1608, 0.9855, 0.9023], ["O", 0.0477, 0.0456, 0.7841], ["In", 0.931, 0.3169, 0.7676], ["O", 0.0469, 0.2441, 0.7385], ["O", 0.3203, 0.638, 0.9664], ["O", 0.8978, 0.6667, 0.8508], ["O", 0.1455, 0.3131, 0.7981], ["O", 0.3484, 0.6731, 0.6246], ["Nb", 0.5756, 0.2171, 0.8376], ["O", 0.7418, 0.2978, 0.7469], ["In", 0.5485, 0.6129, 0.7667], ["O", 0.678, 0.0284, 0.9122], ["O", 0.0102, 0.009, 0.6236], ["O", 0.4664, 0.5374, 0.8081], ["O", 0.4335, 0.748, 0.8397], ["O", 0.3369, 0.1448, 0.7866], ["O", 0.0071, 0.4916, 0.7978], ["In", 0.6313, 0.1628, 0.9387], ["O", 0.4863, 0.7188, 0.9134], ["Nb", 0.9589, 0.342, 0.6517], ["In", 0.3299, 0.3213, 0.9442], ["In", 0.2251, 0.227, 0.7622], ["O", 0.5243, 0.3194, 0.6725], ["O", 0.2773, 0.4508, 0.8518], ["O", 0.6768, 0.3673, 0.8066], ["O", 0.9984, 0.9969, 0.9636], ["In", 0.3661, 0.7948, 0.939], ["O", 0.2982, 0.7034, 0.7886], ["O", 0.5122, 0.3553, 0.8506], ["Nb", 0.829, 0.5009, 0.9389], ["In", 0.2194, 0.5321, 0.8158], ["O", 0.6834, 0.521, 0.9193], ["O", 0.0111, 0.2534, 0.8505], ["O", 0.8383, 0.1319, 0.7972], ["In", 0.5845, 0.8471, 0.658], ["O", 0.4682, 0.3885, 0.7557], ["O", 0.1507, 0.3411, 0.6243], ["O", 0.6506, 0.3119, 0.623], ["O", 0.9816, 0.9265, 0.6884], ["In", 0.0293, 0.8518, 0.937], ["Nb", 0.3392, 0.0297, 0.8887], ["In", 0.1877, 0.9876, 0.8141], ["In", 0.6314, 0.6716, 0.9341], ["O", 0.9021, 0.6499, 0.6777], ["O", 0.1528, 0.8112, 0.6234], ["O", 0.3471, 0.8635, 0.8981], ["O", 0.6725, 0.3408, 0.9656], ["O", 0.1598, 0.3211, 0.9646], ["O", 0.5435, 0.0869, 0.805], ["O", 0.979, 0.6536, 0.9153], ["In", 0.8641, 0.5744, 0.8096], ["O", 0.0214, 0.7737, 0.7343], ["O", 0.3883, 0.5904, 0.7346], ["O", 0.0054, 0.2446, 0.68], ["O", 0.6877, 0.8457, 0.6235], ["O", 0.3366, 0.1595, 0.9651], ["O", 0.3387, 0.0713, 0.8475], ["In", 0.49, 0.8245, 0.7249], ["O", 0.2814, 0.1581, 0.7238], ["O", 0.3271, 0.1778, 0.624], ["O", 0.1773, 0.8293, 0.9631], ["O", 0.3004, 0.372, 0.9035], ["In", 0.9013, 0.0671, 0.7069], ["O", 0.3251, 0.8724, 0.737], ["In", 0.926, 0.8399, 0.7674], ["O", 0.8464, 0.8498, 0.9129], ["In", 0.8528, 0.4584, 0.7129], ["O", 0.9829, 0.1987, 0.9051], ["O", 0.8366, 0.6674, 0.9648], ["O", 0.0629, 0.7851, 0.7944], ["In", 0.205, 0.9459, 0.7124], ["O", 0.5003, 0.5026, 0.9648], ["In", 0.7975, 0.1655, 0.8779], ["In", 0.8481, 0.0262, 0.9378], ["O", 0.0944, 0.502, 0.8851], ["O", 0.6793, 0.9756, 0.6973], ["O", 0.9988, 0.4953, 0.6234], ["In", 0.1891, 0.4574, 0.71], ["O", 0.5894, 0.8315, 0.7666], ["O", 0.4926, 0.9861, 0.9643], ["O", 0.5654, 0.0753, 0.8636], ["O", 0.4708, 0.1729, 0.9115], ["In", 0.711, 0.4897, 0.6491], ["In", 0.462, 0.3695, 0.711], ["In", 0.4567, 0.1257, 0.6494], ["O", 0.813, 0.3575, 0.673], ["In", 0.1499, 0.7052, 0.7607], ["O", 0.7771, 0.3272, 0.8537], ["In", 0.9069, 0.52, 0.8785], ["In", 0.8546, 0.8368, 0.8675], ["O", 0.6289, 0.666, 0.8642], ["Nb", 0.9876, 0.14, 0.8174], ["O", 0.1151, 0.5231, 0.6741], ["O", 0.8393, 0.6706, 0.6236], ["O", 0.2658, 0.9446, 0.6706], ["O", 0.8481, 0.1927, 0.6243], ["O", 0.4048, 0.7678, 0.6829]]}, "definitions": "The barrier for holes is the channel's valence edge less the insulator's, and that for electrons is the insulator's conduction edge less the channel's. By our own rule, the glass's valence edge passes over one filled level for every 20 anions, which in oxides usually puts it 0.2 to 0.7 eV under the highest, and with nitrogen can put it further. Its conduction edge passes over up to as many empty levels that are spread over fewer than ten atoms.", "run_times": ["r²SCAN and HSE06 on the channel's crystal (8 atoms): 8 s on 16 vCPUs (Intel Xeon).", "melt, quench and vibrations of the glass with PET-MAD, 6 runs (108 atoms): 2,076 to 2,560 s each on 4 vCPUs (AMD EPYC).", "r²SCAN relaxation of the glass in the DFT code, 6 runs (108 atoms): 312 to 765 s each on 16 vCPUs (AMD EPYC, Intel Xeon).", "levels of the glass in the DFT code, once with HSE06 and twice with dielectric-dependent PBE0, 6 runs (108 atoms): 258 to 495 s each on 16 vCPUs (AMD EPYC).", "melt and quench of the insulator on the channel with PET-MAD, 10 runs (288 atoms): 1,340 to 3,153 s each on 16 vCPUs (AMD EPYC).", "r²SCAN relaxation of the stack in the DFT code, 10 runs (384 atoms): 210 to 680 s each on 16 vCPUs (AMD EPYC, Intel Xeon)."]}